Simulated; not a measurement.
{"formula": "Sr2ZrTe4", "space_group": "Pbam", "property": "surface energy and band edges", "of": {"face": "(0 1 0)", "terminations": ["Sr, with Te at 0.31 Å beneath it as cut", "Te, with Zr at 0.68 Å beneath it as cut"]}, "method": {"name": "r²SCAN+rVV10 on a slab, with HSE06 for the band edges that are marked so", "program": "dft", "known_error": "In our tests on ten faces, ionisation energies were on average 0.4 eV off in HSE06 and 0.8 in r²SCAN, and up to 1.1 and 1.7 too low (MgO), and seven faces' affinities 0.3 and 0.4 eV off on average, and up to 0.9 and 1.2; the surface energy is untested."}, "notes": ["The cut breaks 8.2 Sr–Te (3.40 to 3.76 Å) and 2.7 Zr–Te (2.88 Å) bonds per nm², for the two new faces together.", "The slab's two sides differ, so its energy and stress are their means, and any pair of numbers is in the order of the terminations.", "The slab is bare and stoichiometric. A learned potential (PET-OMat) chose its cut and starting positions, from which r²SCAN+rVV10 relaxed it, with its middle held. A reconstruction may have been missed.", "The remaining notes are on the crystal's structure and ground state.", "Without spin–orbit coupling, a narrow gap in r²SCAN+rVV10 of a compound of Sb, Te, Hg or Tl can be too wide as well as too narrow.", "With spin–orbit coupling a gap in r²SCAN+rVV10 is usually too narrow, so it needn't be nearer the real one than the gap without."], "structure": {"cell": {"a": 8.218, "b": 13.367, "c": 4.445}, "sites": [["Sr", "4g", 0.0968, 0.3206, 0], ["Zr", "2b", 0, 0, 0.5], ["Te", "4g", 0.2282, 0.0511, 0], ["Te", "4h", 0.1186, 0.7975, 0.5]], "relaxed_in": "r²SCAN+rVV10", "starting_structure": "a guess, made by putting other elements into a known structure and scaling its cell", "slab": {"atoms": 28, "thickness_A": 26.7, "surface_cell": {"a": 4.44, "b": 8.22, "gamma": 90.0}}}, "values": {"mean_surface_energy_J_per_m2": 0.49, "ionisation_energy_eV": [4.71, 5.36], "electron_affinity_eV": [4.2, 4.86], "ionisation_energy_hse06_eV": [4.9, 5.52], "electron_affinity_hse06_eV": [4.04, 4.67], "mean_tensile_surface_stress_averaged_over_directions_N_per_m": 0.3, "outer_atoms_move_out_from_slab_middle_A": [{"Sr": -0.45}, {"Te": 0.05}]}, "ground_state": {"method": "r²SCAN+rVV10", "program": "dft", "energy_above_hull_meV_per_atom": 88, "magnetic_order": "none"}, "notes_on_the_results": {"notes": ["The values leave out spin–orbit coupling, which takes the crystal's gap from 0.50 to 0.34 eV, and can move both band edges."]}, "run_times": {"this_property": ["The learned potential PET-OMat, first guess at the structure, which DFT may not use (14 atoms): 7 s on 4 vCPUs (Intel Xeon).", "The learned potential PET-OMat, screening and relaxations of candidate slabs, 3 runs (at most 128 atoms): from 44 s (1 face) to 4.6 min (13 faces) on 16 vCPUs, summing to 6.7 min.", "r²SCAN+rVV10 relaxation in a fixed cell, 6 runs (cell with vacuum): from 11 s (14 atoms, 15 k-points, 5 steps) to 1.7 min (84 atoms, 4 k-points, 8 steps) on 16 vCPUs, summing to 6.0 min.", "r²SCAN+rVV10 single point, 10 runs: from 8 s (14 atoms, 108 k-points) to 76 s (70 atoms, 8 k-points, cell with vacuum) on 16 vCPUs (AMD EPYC), summing to 5.8 min.", "r²SCAN+rVV10 single point, 3 runs (14 atoms): from 14 s (8 k-points, cell with vacuum) to 38 s (84 k-points) on 4 vCPUs, summing to 74 s.", "r²SCAN+rVV10 single point with band energies, 3 runs (cell with vacuum): from 83 s (28 atoms, 28 k-points, bands at 26 k-points) to 3.4 min (84 atoms, 9 k-points, bands at 12 k-points) on 16 vCPUs (AMD EPYC), summing to 7.3 min.", "r²SCAN+rVV10 single point with band energies, 2 runs (14 atoms, bands at 1 k-point): 34 s (48 k-points) and 35 s (32 k-points) on 4 vCPUs (Intel Xeon).", "HSE06 single point (14 atoms, 32 k-points): 49 s on 32 vCPUs (Intel Xeon).", "HSE06 single point, 3 runs (cell with vacuum): from 29 s (14 atoms, 8 k-points) to 5.5 min (56 atoms, 4 k-points) on 16 vCPUs (AMD EPYC), summing to 8.7 min.", "Together these used 9.8 vCPU-hours.", "These runs were for 3 cuts of its faces together."]}}